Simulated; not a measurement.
{"formula": "KSb5S8", "space_group": "Pc", "property": "relaxed structure and ground state", "method": {"name": "MS2", "program": "VASP 6.6.1", "in_general": "The crystal is relaxed with density functional theory in VASP, a plane-wave PAW code, using MS2, a meta-GGA functional, with spin. DFT starts from a learned potential's guess (PET-MAD or PET-OMat) where that lies near the starting structure, and from the starting structure too where the guess goes far. A few collinear magnetic orders are tried wherever a moment survives, and the relaxation keeps the starting symmetry unless such an order lowers it. All this is at 0 K, for perfectly ordered crystals, without zero-point energy, spin–orbit coupling, a Hubbard U or long-range dispersion forces. VASP gives the energies, forces and stresses, and our own optimiser moves the atoms and the cell, with the stress corrected for the finite cutoff. In our tests, runs on one structure settled in states up to 0.17 eV per atom apart, and volumes were up to 8% too small."}, "values": {"volume_Å3_per_atom": 26.29, "density_g_per_cm3": 4.08, "formation_energy_eV_per_atom": -0.443, "band_gap_eV": 1.73, "least_direct_gap_eV": 1.75, "magnetic_order": "none"}, "structure": {"cell": {"a": 8.321, "b": 19.522, "c": 12.157, "beta": 131.8}, "sites": [["K", "2a", 0, 0.0501, 0], ["K", "2a", 0.0715, 0.4442, 0.268], ["Sb", "2a", 0.0667, 0.1313, 0.7363], ["Sb", "2a", 0.266, 0.2609, 0.2603], ["Sb", "2a", 0.2836, 0.2287, 0.5611], ["Sb", "2a", 0.4421, 0.3687, 0.0608], ["Sb", "2a", 0.4988, 0.0467, 0.4706], ["Sb", "2a", 0.5018, 0.4586, 0.7216], ["Sb", "2a", 0.6749, 0.1525, 0.2946], ["Sb", "2a", 0.6897, 0.2151, 0.0106], ["Sb", "2a", 0.87, 0.286, 0.813], ["Sb", "2a", 0.9247, 0.3506, 0.5392], ["S", "2a", 0.0449, 0.159, 0.2191], ["S", "2a", 0.0585, 0.3982, 0.8538], ["S", "2a", 0.0789, 0.1124, 0.5419], ["S", "2a", 0.0997, 0.4593, 0.5536], ["S", "2a", 0.2584, 0.2779, 0.736], ["S", "2a", 0.2967, 0.2252, 0.0834], ["S", "2a", 0.4269, 0.0815, 0.9575], ["S", "2a", 0.4725, 0.4024, 0.2672], ["S", "2a", 0.5146, 0.3431, 0.6067], ["S", "2a", 0.517, 0.0375, 0.2788], ["S", "2a", 0.5427, 0.4909, 0.055], ["S", "2a", 0.6387, 0.1969, 0.4684], ["S", "2a", 0.6539, 0.1677, 0.8101], ["S", "2a", 0.8661, 0.3221, 0.0102], ["S", "2a", 0.8814, 0.0192, 0.6878], ["S", "2a", 0.9157, 0.2932, 0.3533]], "relaxed_in": "MS2", "starting_structure": "a calculated one from the Materials Project", "before_relaxation": {"space_group": "Pc", "cell": {"a": 8.375, "b": 19.658, "c": 12.339, "beta": 131.91}, "sites": [["K", "2a", 0, 0.0506, 0], ["K", "2a", 0.0701, 0.4425, 0.2672], ["Sb", "2a", 0.0694, 0.1277, 0.739], ["Sb", "2a", 0.2727, 0.2591, 0.261], ["Sb", "2a", 0.2852, 0.2284, 0.5671], ["Sb", "2a", 0.4382, 0.3729, 0.059], ["Sb", "2a", 0.4984, 0.0451, 0.4709], ["Sb", "2a", 0.4991, 0.4591, 0.72], ["Sb", "2a", 0.6744, 0.1516, 0.2994], ["Sb", "2a", 0.695, 0.2163, 0.0095], ["Sb", "2a", 0.8708, 0.2893, 0.8156], ["Sb", "2a", 0.9265, 0.3507, 0.5367], ["S", "2a", 0.0456, 0.1606, 0.2173], ["S", "2a", 0.0553, 0.4003, 0.8542], ["S", "2a", 0.0817, 0.1117, 0.5479], ["S", "2a", 0.1004, 0.459, 0.5546], ["S", "2a", 0.2536, 0.2793, 0.734], ["S", "2a", 0.3062, 0.2233, 0.0896], ["S", "2a", 0.4256, 0.0807, 0.9591], ["S", "2a", 0.4696, 0.4059, 0.2628], ["S", "2a", 0.5157, 0.341, 0.6089], ["S", "2a", 0.5184, 0.037, 0.2827], ["S", "2a", 0.5389, 0.4934, 0.0532], ["S", "2a", 0.6364, 0.1969, 0.4676], ["S", "2a", 0.6543, 0.1684, 0.8114], ["S", "2a", 0.8676, 0.3228, 0.0107], ["S", "2a", 0.8795, 0.0176, 0.6876], ["S", "2a", 0.9205, 0.2935, 0.3573]]}}, "notes_on_the_results": {"notes": ["Relaxed KSb₅S₈: space group Pc, 56 atoms in the primitive cell, 26.29 Å³ per atom, 4.08 g/cm³", "Neighbours: K1 has 9 S (7 at 3.17 to 3.45 and 2 at 3.93 to 3.96 Å) and 1 Sb at 3.93 Å [1 more S at 4.48 Å]. K2 has 9 S at 3.27 to 3.77 Å. Sb1 and Sb8 have 5 S (3 at 2.43 to 2.56 and 2 at 3.08 to 3.28 Å) [SbS₃ trigonal pyramid; more S from 3.57 Å]. Sb2 and Sb7 have 5 S (4 at 2.43 to 2.87 and 1 at 3.19 to 3.22 Å) [more S from 3.42 Å]. Sb3 has 5 S at 2.47 to 2.76 Å [SbS₅ square pyramid]. Sb4 and Sb5 have 4 S (3 at 2.44 to 2.55 and 1 at 3.14 to 3.16 Å) [SbS₃ trigonal pyramid; more S from 3.42 Å]. Sb6 has 4 S at 2.47 to 2.81 Å [SbS₄, all to one side, with angles of 80 to 162°]. Sb9 has 5 S (3 at 2.52 to 2.54 and 2 at 2.91 to 3.04 Å). Sb10 has 5 S (3 at 2.48 to 2.57 and 2 at 3.09 to 3.32 Å) [SbS₃ trigonal pyramid; 1 more S at 3.56 Å]. S1 has 2 Sb at 2.52 Å (94° apart) and 1 K at 3.23 Å. S2 has 3 Sb (1 at 2.48, 1 at 2.54 and 1 at 3.32 Å, the nearest two 102° apart) and 1 K at 3.27 Å. S3 has 3 Sb (1 at 2.46, 1 at 2.73 and 1 at 2.75 Å) and 1 K at 3.21 Å. S4, S10, S11 and S15 have 2 Sb at 2.44 to 2.54 Å (97 to 117° apart) and 2 K at 3.26 to 3.45 Å. S5 and S12 have 4 Sb (2 at 2.47 to 2.67 and 2 at 3.08 to 3.28 Å, the nearest two 94 to 95° apart). S6 has 4 Sb (1 at 2.43 and 3 at 2.78 to 3.14 Å) and 1 K at 3.93 Å. S7 and S16 have 4 Sb (2 at 2.48 to 2.65 and 2 at 3.18 to 3.42 Å, the nearest two 92 to 120° apart) and 1 K at 3.64 to 3.96 Å. S8 has 4 Sb (1 at 2.44 and 3 at 2.81 to 3.22 Å) and 1 K at 3.44 Å. S9 has 3 Sb (1 at 2.53, 1 at 2.69 and 1 at 2.75 Å) and 1 K at 3.77 Å. S13 has 3 Sb (1 at 2.43, 1 at 2.76 and 1 at 2.91 Å) and 1 K at 3.17 Å. S14 has 3 Sb (1 at 2.52, 1 at 2.56 and 1 at 2.87 Å, the nearest two 98° apart) and 1 K at 3.36 Å. The shortest Sb–Sb distance is 3.62 Å.", "DFT ends in this structure both from the starting structure and from a learned potential's guess.", "Formation energy: −0.443 eV per atom, from bcc K (space group Im-3m), rhombohedral Sb (space group R-3m) and orthorhombic S₈ (space group Fddd).", "Magnetism: no moments survive from a start with parallel spins.", "Band gap (MS2): 1.73 eV, indirect, from a point near k = (0.28, 0.03, 0.13) to a point near k = (0.19, 0.04, 0.14). At their nearest, the two edges' k-points lie 0.09 Å⁻¹ apart. The least direct gap is 1.75 eV, at a point near k = (0.23, 0.05, 0.14). Here k is in the reciprocal axes of the conventional cell."]}, "run_times": {"this_calculation": ["The learned potential PET-MAD, first guess at the structure, which DFT may not use (56 atoms): 15 s on 4 vCPUs (Intel Xeon).", "VASP, MS2 single point, 3 runs (56 atoms): from 26 min (4 k-points, spin-polarised, light settings) to 57 min (16 k-points) on 16 vCPUs (AMD EPYC), summing to 1.9 h.", "The learned potential PET-OMat, finite-difference Hessian to precondition DFT's relaxation, 2 runs (56 atoms): 35 to 36 s each on 4 vCPUs (AMD EPYC).", "VASP, MS2 relaxation, 2 runs (56 atoms, 4 k-points): 1.9 h (10 steps) and 3.6 h (22 steps) on 16 vCPUs (AMD EPYC).", "VASP, MS2 single point with band energies (56 atoms, 8 k-points, bands at 119 k-points): 5.4 h on 16 vCPUs (AMD EPYC).", "Together these used 204 vCPU-hours."]}}